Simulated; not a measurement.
{"formula": "Y2Si2O7", "space_group": "C2/m", "property": "point defect", "of": {"defect": "O vacancy", "site": ["O", "2c", 0, 0, 0.5]}, "method": {"name": "HSE06 supercell at one k-point, with the atoms held where r²SCAN left them after a search in PBEsol, and corrected for its size", "program": "VASP 6.6.1, with our DFT code for the band gap and the permittivities, and pydefect 0.10.1 for the correction", "known_error": "Seven anion vacancies' levels were 0.5 eV from measured ones on average."}, "notes": ["Charges from +2 to 0 were calculated, in a supercell of 66 atoms whose images lie 9.5 Å apart. There, at one mean-value k-point, away from Γ, VASP relaxed nine defect structures with PBEsol, and then, with r²SCAN, the best at each charge that the defect held. A relaxation stops, often at its first step in the second functional, once it is predicted to gain under 4 meV more in the first or 8 meV in the second, and that gain is counted. One that runs out of steps may have up to 50 meV left. The size correction (after Kumagai and Oba) uses a static permittivity of 8.1 to 9.4 by axis. Of three sites it is on the one that is lowest at a charge of +2, by 1.70 and 2.65 eV in PBEsol. Its other charges were started only there, and on another site its levels may differ.", "The remaining notes are on the crystal's structure and ground state.", "The gap in r²SCAN is typically 20 to 30% too narrow, by our tests."], "caution": "Some of these results are doubtful; see the notes after them.", "structure": {"cell": {"a": 6.884, "b": 8.992, "c": 4.732, "beta": 101.8}, "sites": [["Y", "4g", 0, 0.3065, 0], ["Si", "4i", 0.2179, 0, 0.4128], ["O", "2c", 0, 0, 0.5], ["O", "4i", 0.3798, 0, 0.7144], ["O", "8j", 0.2357, 0.1489, 0.2224]], "relaxed_in": "r²SCAN", "starting_structure": "a measured one from the Crystallography Open Database"}, "values": {"host_band_gap_eV": 6.59, "stable_charges": [2, 0], "further_charges_may_be_stable": true, "transition_levels": [{"charges": "+2/0", "above_valence_band_eV": 4.19, "below_conduction_band_eV": 2.4}]}, "ground_state": {"method": "r²SCAN", "program": "our DFT code", "energy_above_hull_meV_per_atom": 0, "magnetic_order": "none"}, "notes_on_the_results": {"notes": ["VASP then ran HSE06 on four of the defect's structures and on the perfect cell, with the atoms held. Those are the states that were stable in r²SCAN or might become so, and the hybrid hasn't tested any other charge. The valence-band top is the perfect cell's highest level, moved by r²SCAN's step from its k-point to the true top, and the gap of 6.6 eV is HSE06's by our DFT code.", "As the Fermi level rises through the gap, the defect's charge goes from +2 to 0. (+2/0) lies 4.19 eV above the valence-band top and 2.40 eV below the conduction-band bottom. It takes more than one electron at once (negative U), and there the charge +1 lies 1.82 eV higher. No negative state was found to be stable in the gap.", "Counting from the valence-band top, the study from r²SCAN's energies, in the same gap, has (+2/0) at 4.11 eV.", "At a charge of +2, its 2 nearest Si (at first 1.64 Å away) move about 0.9 Å outwards. At a charge of 0, its 2 nearest Si (at first 1.64 Å away) move about 0.3 Å inwards.", "No run was made at a negative charge, since the search stops where PBEsol shows no level of the defect's own for more electrons, so such a state isn't ruled out.", "HSE06 often makes so wide a gap too narrow, by a few tenths of an eV or, in the widest, by over 2 eV, so levels may lie further from one edge or both than is given, and one just inside the true gap may be missed."]}, "run_times": {"this_property": ["Our DFT code, r²SCAN single point (11 atoms, 75 k-points): 4 s on 4 vCPUs (AMD EPYC).", "Our DFT code, HSE06 single point with band energies (11 atoms, 36 k-points, bands at 2 k-points): 18 s on 16 vCPUs (AMD EPYC).", "Our DFT code, r²SCAN single point with band energies (11 atoms, 150 k-points, bands at 4 k-points): 4 s on 4 vCPUs (AMD EPYC).", "Our DFT code, r²SCAN DFPT Γ-point phonons, permittivity and Born charges with their ground state (11 atoms, 75 k-points, 75-point k-mesh for the density and further k-points of its own for the field's response): 20 s on 16 vCPUs (AMD EPYC).", "pydefect, finite-size charge corrections, 15 runs: 2 to 3 s each on 4 vCPUs, summing to 31 s.", "Its runs, timed or not, include those on the perfect crystal, and the semilocal search for the defect's structures."]}}